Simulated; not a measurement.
{"formula": "K3NaSn3Se8", "space_group": "P4/nbm", "property": "an insulator's gap by GW with its levels iterated, and r²SCAN's screening held", "method": {"name": "evGW₀, starting from the crystal as relaxed in r²SCAN+rVV10", "program": "VASP 6.6.1; our DFT code", "as_run": ["evGW₀, by VASP on top of our DFT code's G₀W₀, on the structure that r²SCAN+rVV10 relaxed in our DFT code, without spin–orbit coupling or phonons. The levels in G are iterated, while the orbitals and the screening stay r²SCAN's."], "by_quantity": ["band gap, least direct gap: evGW₀"], "in_general": "The quasiparticle levels are put back into the Green's function until they reproduce themselves, while the orbitals and the screening stay r²SCAN's. That suits s and p semiconductors, and fails where r²SCAN's bands are poor. Spin–orbit coupling and phonons are left out. On nine simple solids it missed measured gaps, with phonons' effect removed, by 0.1 eV on average and 0.4 at worst. Our DFT code calculates the first step and VASP the further cycles. Our own scripts extrapolate the first step in plane waves and k-points, add the cycles' change, and interpolate onto denser bands."}, "notes": ["evGW₀, by VASP on top of our DFT code's G₀W₀, on the structure that r²SCAN+rVV10 relaxed in our DFT code, without spin–orbit coupling or phonons. The levels in G are iterated, while the orbitals and the screening stay r²SCAN's."], "structure": {"origin_choice": 2, "cell": {"a": 8.1, "c": 13.712}, "sites": [["K", "2a", 0.25, 0.25, 0], ["K", "4g", 0.25, 0.25, 0.2743], ["Na", "2c", 0.75, 0.25, 0], ["Sn", "2d", 0.75, 0.25, 0.5], ["Sn", "4h", 0.75, 0.25, 0.2445], ["Se", "8m", 0.0671, 0.9329, 0.145], ["Se", "8m", 0.0837, 0.9163, 0.6232]], "relaxed_in": "r²SCAN+rVV10", "starting_structure": "a measured one from the Crystallography Open Database"}, "values": {"band_gap_by_evGW₀_in_eV": 3.15, "least_direct_gap_by_evGW₀_in_eV": 3.15}, "notes_on_the_results": {"notes": ["Band gap by evGW₀: 3.15 eV, direct, at Γ. Other k-points, in another valley or along a flat band, lie so near an edge in energy that whether the gap is direct is too close to tell. Taken at face value, the valence band is about as high at a point near k = (0.2, 0.2, 0.33) as at Γ. Here k is in the reciprocal axes of the conventional cell.", "Between the two edge states r²SCAN gives a gap of 1.87 eV, one step of GW from it gives 2.95 and evGW₀ gives 3.15.", "One step keeps only the share Z of the correction, 0.75 at the top and 0.79 at the bottom, and iterating the levels restores part of the rest.", "Convergence: the first step is our DFT code's, extrapolated in its k-mesh and basis, with a remainder that is fitted to higher cutoffs in small cells. What the cycles add to it is VASP's, on 2 k-points with the screening cut off at 100 eV. The numerical error is about ±0.09 eV, its largest part from the first step's extrapolations.", "Spin–orbit coupling narrows r²SCAN's gap by 0.08 eV, which isn't included."], "on_the_method": {"caveats": ["The numerical error is about ±0.09 eV, its largest part from the first step's extrapolations."], "uncertainty_of_the_calculation": {"band gap": "0.09 eV"}}}, "run_times": {"this_calculation": ["Our DFT code, G₀W₀@r²SCAN quasiparticle energies with their ground state, 2 runs (30 atoms): 50 s (1 k-point, 2,428 bands, 105 eV screening cutoff) and 85 s (4 k-points, 2,249 bands, 100 eV screening cutoff) on 16 vCPUs (Intel Xeon).", "Our DFT code, G₀W₀@r²SCAN quasiparticle energies with their ground state, 3 runs (30 atoms): from 73 s (8 k-points, 2,249 bands, 100 eV screening cutoff) to 5.0 min (1 k-point, 8,794 bands, 260 eV screening cutoff) on 60 vCPUs, summing to 8.1 min.", "Our DFT code, G₀W₀@r²SCAN quasiparticle energies with their ground state (30 atoms, 1 k-point, 2,249 bands, 100 eV screening cutoff): 92 s on 4 vCPUs (Intel Xeon).", "Our DFT code, r²SCAN+rVV10 single point with band energies (30 atoms, 18 k-points, bands at 1 k-point): 26 s on 4 vCPUs (Intel Xeon).", "Our DFT code, r²SCAN single point (30 atoms, 18 k-points): 52 s on 4 vCPUs (Intel Xeon).", "Our DFT code, r²SCAN single point (30 atoms, 75 k-points): 21 s on 16 vCPUs (Intel Xeon).", "Our DFT code, r²SCAN single point with band energies, 2 runs (30 atoms, 18 k-points): 60 s (bands at 28 k-points) and 67 s (bands at 46 k-points) on 16 vCPUs (Intel Xeon).", "Our DFT code, r²SCAN+SOC single point with band energies (30 atoms, 18 k-points, with a search for the band edges over many further k-points): 67 s on 16 vCPUs (Intel Xeon)."]}}